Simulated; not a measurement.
{"formula": "C16H14N4OS", "space_group": "P-1", "property": "effective masses", "method": {"name": "r²SCAN+rVV10 without spin–orbit coupling or phonons, as the bare bands' conductivity masses, averaged over each edge's carriers at 300 K", "program": "The DFT code and BoltzTraP2 26.3.1"}, "notes": ["A carrier's mass is the harmonic mean over directions.", "The distance to the next band is the least at one k-point, among the states within 0.1 eV of the edge.", "A density-of-states mass gives the effective density of states at 300 K, and can lie under the conductivity mass where a band isn't parabolic.", "Values are capped at 50 mₑ. A heavier mass is only rough, and the interpolation's noise can make it far too light.", "Coordinates of k are in the reciprocal axes of the conventional cell.", "The remaining notes are on the crystal's structure and ground state.", "In a crystal of molecules, the gap in r²SCAN+rVV10 was typically 35 to 45% narrower than by G₀W₀ in our tests."], "caution": "The crystal's structure or ground state is in some doubt; see the notes after the results.", "structure": {"cell": {"a": 7.691, "b": 10.31, "c": 9.912, "alpha": 90.1, "beta": 102.1, "gamma": 112.38}, "sites": [["C", "2i", 0.0074, 0.3181, 0.0278], ["C", "2i", 0.1064, 0.3782, 0.413], ["C", "2i", 0.1267, 0.2687, 0.4861], ["C", "2i", 0.1886, 0.628, 0.3818], ["C", "2i", 0.2071, 0.7233, 0.0074], ["C", "2i", 0.2213, 0.5181, 0.4653], ["C", "2i", 0.2538, 0.897, 0.3282], ["C", "2i", 0.2607, 0.2983, 0.6122], ["C", "2i", 0.2942, 0.6576, 0.9361], ["C", "2i", 0.3428, 0.9868, 0.769], ["C", "2i", 0.3298, 0.8327, 0.1085], ["C", "2i", 0.3568, 0.5473, 0.5914], ["C", "2i", 0.3884, 0.1831, 0.9413], ["C", "2i", 0.3758, 0.4369, 0.6645], ["C", "2i", 0.4686, 0.1145, 0.8671], ["C", "2i", 0.494, 0.7027, 0.9632], ["H", "2i", 0.0013, 0.3576, 0.3156], ["H", "2i", 0.0447, 0.2419, 0.092], ["H", "2i", 0.0638, 0.3211, 0.9352], ["H", "2i", 0.0792, 0.4217, 0.0856], ["H", "2i", 0.0387, 0.1605, 0.4465], ["H", "2i", 0.2035, 0.5707, 0.8587], ["H", "2i", 0.3269, 1.011, 0.6607], ["H", "2i", 0.1987, 0.9436, 0.7895], ["H", "2i", 0.2329, 0.1436, 0.9261], ["H", "2i", 0.2747, 0.2127, 0.6701], ["H", "2i", 0.4022, 0.9055, 0.7796], ["H", "2i", 0.4402, 0.3495, 0.0927], ["H", "2i", 0.4469, 0.6551, 0.633], ["H", "2i", 0.5198, 0.5423, 0.2374], ["O", "2i", 0.063, 0.6062, 0.2785], ["N", "2i", 0.1169, 0.0324, 0.2417], ["N", "2i", 0.1723, 0.9812, 0.3608], ["N", "2i", 0.1597, -0.0172, 0.1388], ["N", "2i", 0.2481, 0.8978, 0.1907], ["S", "2i", 0.3585, 0.8078, 0.4451]], "relaxed_in": "r²SCAN+rVV10", "starting_structure": "a measured one from the Crystallography Open Database"}, "values": {"electron_mass_mₑ": 17, "electron_masses_by_direction_mₑ": {"at 20° from [110]": 8.1, "at 3° from [1−10]": 18, "normal to the ab plane": "over 50"}, "electron_density_of_states_mass_mₑ": 9.9, "effective_density_of_conduction_states_at_300_K_per_cm3": 7.8e+20, "conduction_bottom_at": "zone-boundary point k = (0, 0, 0.5)", "distance_to_the_next_conduction_band_eV": 0.21, "hole_mass_mₑ": 7.3, "hole_masses_by_direction_mₑ": {"at 4° from [110]": 2.8, "at 22° from [1−10]": 29, "at 12° from c": 43}, "hole_density_of_states_mass_mₑ": 8.5, "effective_density_of_valence_states_at_300_K_per_cm3": 6.3e+20, "valence_top_at": "zone-boundary point k = (0.5, 0, −0.5)", "distance_to_the_next_valence_band_eV": 0.03}, "ground_state": {"method": "r²SCAN+rVV10", "program": "dft", "energy_above_hull_meV_per_atom": 264, "magnetic_order": "none"}, "notes_on_the_results": {"notes": ["Electrons, whose edge lies at the zone-boundary point k = (0, 0, 0.5): 8.12 mₑ at 20° from [110], 18.3 at 3° from [1−10] and 770 normal to the ab plane, with a harmonic mean of 16.8. Their density-of-states mass, with all bands and valleys, is 9.89 mₑ. At the edge's own wavevector, the next band lies 0.28 eV higher. Among the states within 0.1 eV of the edge, that vertical distance falls to about 0.21 eV.", "The remaining notes are on the crystal's structure and ground state.", "The crystal's relaxation moved far from the starting structure.", "Its volume ends 9% smaller and its cell's c ends 11% shorter than in the measured structure from which it began. The calculation leaves out thermal and zero-point expansion."], "on_the_method": {"known_error": "We have no test on crystals of molecules or on bands as narrow as its electrons' and holes', whose masses depend strongly on the functional, and whose real carriers often hop as small polarons."}}, "run_times": {"this_property": ["r²SCAN+rVV10 single point with band energies, 6 runs (72 atoms, 12 k-points): from 8 s (bands at 2 k-points) to 57 s (bands at 320 k-points) on 16 vCPUs (AMD EPYC), summing to 3.6 min.", "BoltzTraP2, band interpolation and Boltzmann transport (72 atoms, 7 bands, 389 irreducible k-points): 5 s on 4 vCPUs (Intel Xeon).", "Together these used 58 vCPU-minutes."]}}